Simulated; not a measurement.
{"formula": "VPt2", "space_group": "Immm", "property": "Bader charges", "method": {"name": "r²SCAN, with Bader's analysis of the density", "program": "our DFT code", "known_error": "In our tests on over 100 crystals, our DFT code's and VASP's mean charges of an element differed by 0.01 e in the median, and by about 0.3 e at most, in perchlorates, where our DFT code's match a calculation with all the electrons."}, "notes": ["A Bader charge is not an oxidation state: in a salt it's usually smaller, and in an alloy it also counts how the atoms share the space.", "Our own script averages the atoms' charges, and gives any maximum of the density on a bond between two like atoms of a non-metal or metalloid to those atoms.", "Electrons between the atoms, as in an electride, count as an atom's unless the density has a maximum there.", "The values leave out spin–orbit coupling."], "caution": "The crystal's structure or ground state is in some doubt; see the notes after the results.", "values": {"mean_charges_e": {"V": 1.3, "Pt": -0.65}, "mean_basin_volumes_Å3": {"V": 9.4, "Pt": 17.1}}, "structure": {"cell": {"a": 2.728, "b": 3.827, "c": 8.36}, "sites": [["V", "2a", 0, 0, 0], ["Pt", "4i", 0, 0, 0.3382]], "relaxed_in": "r²SCAN", "starting_structure": "a measured one from the Crystallography Open Database"}, "ground_state": {"method": "r²SCAN", "program": "our DFT code", "energy_above_hull_meV_per_atom": 0, "magnetic_order": "antiferromagnetic"}, "notes_on_the_results": {"notes": ["The remaining notes are on the crystal's structure and ground state.", "Only some starts reach its moments, and DFT often gives such a metal moments that the real one lacks, so this one's may not be real."]}, "run_times": {"this_property": ["Our DFT code, r²SCAN single point with Bader charges (6 atoms, 972 k-points, spin-polarised): 33 s on 16 vCPUs (AMD EPYC)."]}}